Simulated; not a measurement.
{"formula": "ZnP2", "space_group": "P2_1/c", "property": "band gap", "method": {"name": "HSE06, without phonons or spin–orbit coupling, but for the values that name the coupling", "program": "dft", "known_error": "In our tests on 150 semiconductors to which it gave 1 to 4 eV, HSE06 missed the measured gap by 0.3 eV on average, and was up to about 1 eV too narrow in ionic ones."}, "values": {"band_gap_eV": 1.44, "gap_type": "direct", "valence_top_at": "Γ", "conduction_bottom_at": "Γ", "least_direct_gap_eV": 1.44, "band_gap_with_spin_orbit_eV": 1.44}, "measured": ["The measured band gap is 1.6 eV, a direct gap, at an unstated temperature, from exciton absorption spectra, taken here to be of the form with space group P2_1/c (quoted by Yeshchenko et al., arXiv:cond-mat/0103388, 2001).", "A measured gap includes the effects of vibrations and of spin–orbit coupling, which usually narrow it, and an optical one is lower again by the exciton's binding. Where the gap is indirect, a value that isn't said to be direct or indirect may be the lowest direct gap.", "Measured: band gap 1.6 eV (beta, monoclinic, exciton optical spectroscopy).", "Measured: band gap 1.6 eV (black modification (type 2), single crystal, 2 K, from D exciton series, E perpendicular to c)."], "structure": {"cell": {"a": 8.811, "b": 7.264, "c": 7.534, "beta": 102.35}, "sites": [["Zn", "4e", 0.082, 0.2472, 0.3945], ["Zn", "4e", 0.3923, 0.5962, 0.2244], ["P", "4e", 0.0766, 0.7439, 0.8949], ["P", "4e", 0.2351, 0.5191, 0.4401], ["P", "4e", 0.242, 0.5157, 0.9283], ["P", "4e", 0.3756, 0.573, 0.7166]], "relaxed_in": "r²SCAN", "starting_structure": "a calculated one from the Materials Project"}, "ground_state": {"method": "r²SCAN", "program": "dft", "energy_above_hull_meV_per_atom": 0, "band_gap_eV": 0.97, "magnetic_order": "none"}, "notes_on_the_results": {"notes": ["Spin–orbit coupling doesn't change the gap in r²SCAN on this structure, and so is taken not to change HSE06's."]}, "run_times": {"this_property": ["HSE06 single point with band energies (24 atoms, 36 k-points, bands at 1 k-point): 2.5 min on 32 vCPUs (AMD EPYC).", "r²SCAN+SOC single point with band energies (24 atoms, 36 k-points, with a search for the band edges): 24 min on 16 vCPUs (Intel Xeon).", "Together these used 7.8 vCPU-hours.", "Of these, the runs added for a study of the band edges with spin–orbit coupling used 6.4 vCPU-hours."]}}